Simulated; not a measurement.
{"material": "amorphous Zr₀.₆Zn₀.₄O₁.₆ on Si", "family": "amorphous insulators on silicon, germanium and other cubic channels", "design": {"channel": "Si", "host": "Zr", "guest": "Zn", "share": 0.4, "nitrogen": 0}, "what": "one periodic stack of amorphous Zr₀.₆Zn₀.₄O₁.₆ and Si(001), with two interfaces", "formula": "Zn18Zr27O88Si88", "method": "A stack is periodic, with two abrupt interfaces on Si(001), and has no native oxide, interlayer, hydrogen or fixed charge. The insulator has just enough extra anions to take the electrons of the faces' cut bonds. The insulator was melted and quenched between the faces by the learned potential PET-MAD, with every mass set to 25 u, under restraints that keep the channel whole, its back bonds free of anions, the anions apart and the film unpolarised. Then r²SCAN relaxed it for up to about eight steps at one k-point, with the channel's inner planes held, and lined up the two sides by the potentials at their atoms. The insulator's edges are medians over 6 cells of the glass alone, which PET-MAD quenched and r²SCAN relaxed. They are from PBE0 with 1/ε∞ of exact exchange, in one snapshot of PET-MAD's zero-point and 300 K vibrations. The channel's edges are HSE06's at r²SCAN's lattice, with the valence edge raised as spin–orbit coupling raises r²SCAN's. The code is our DFT code, but for the channel's lattice and spin–orbit shift and the glass's ε∞, which are VASP's.", "check_against_measurements": {"summary": "This method failed its check, against internal photoemission from one group on 12 channels and photoemission from seven groups on silicon. Between channels, a change in the insulator's conduction edge over the channel's valence edge was 0.68 eV off (root mean square), where 0.5 was allowed and predicting no change gives 0.70. A change of insulator was 0.69 eV off for electrons, against 0.64, and 0.87 for holes, against 0.92. Without silica, both were about twice as far off as predicting no change. Against internal photoemission, the conduction edges of insulators other than silica lay 0.5 eV too low on silicon, on average, and 0.5 eV too high on germanium. Barriers for holes were 0.7 eV too high on average, and Al₂O₃'s and HfO₂'s on silicon 0.9 to 2.3 eV too high. Nine of the alloy channels weren't compared, SiGe among them. The channel's gap, which the barrier for electrons subtracts, is unchecked, as are the density, the permittivity and the bonds.", "properties": {}}, "caveats": ["The potential feels no long-range field, and it sets where the ions near the interface end up, and so the interface's dipole. Melting eight pairs again in r²SCAN moved their mean barriers by up to 0.7 eV, and the standard errors leave that out.", "A stack has a gap if r²SCAN gives it over 0.3 eV at its one k-point. The others are averaged in, and the mean is unsound if they are the majority.", "By our own rule, a cell is partly crystallised if its cations' strongest Bragg peak is over half a perfect crystal's. Glassy ones have 0.15 to 0.4 of it, and some lie between.", "The hybrid's gaps of these glasses can miss those of real films by about 2 eV either way. Silica's is 9.9 eV against a measured 8.9 (Afanas'ev and Stesmans, 2000)."], "why_null": "On silicon, melts by this potential put the conduction edges of Al₂O₃, AlN and ZrO₂ 0.9 to 1.7 eV below those from internal photoemission, so such melts' barriers are left null where the cations are mostly Al or mostly Zr.", "against_photoemission": "This very pair wasn't compared. In the check's ZrO₂ on Si, the insulator's conduction edge over the channel's valence edge is 0.57 eV below the median of 3 series of measurements (whose values span 1.0 eV), and the barrier for holes is 0.30 eV above the median of 3 series of measurements (whose values span 0.6 eV). This design may miss by another amount.", "this_stack": {"electron_barrier_ev": null, "hole_barrier_ev": null, "r2scan_gap_at_one_k_point_ev": 0.314}, "mean_of_all_stacks": {"electron_barrier_ev": null, "hole_barrier_ev": null, "percent_with_a_gap": 100.0}, "partly_crystallised": false, "strongest_bragg_peak_of_the_cations": 0.203, "mean_atom_of_the_channel_faces": {"bonds_to_insulator_anions": 2.0, "bonds_to_insulator_cations": 0.0, "bonds_along_the_face": 0.0, "share_with_under_four_bonds": 0.0}, "largest_force_left_ev_angstrom": 0.107, "quench_ps": 13.8, "structure_from_learned_potential": {"lattice_angstrom": [[10.88, 0.0, 0.0], [0.0, 10.88, 0.0], [0.0, 0.0, 33.001]], "sites_fractional": [["Si", 0.0355, 0.0196, 0.4138], ["Si", 0.2294, 0.2392, 0.4118], ["Si", 0.9882, 0.4708, 0.4109], ["Si", 0.2755, 0.7586, 0.4125], ["Si", 0.4805, 0.9695, 0.4164], ["Si", 0.7691, 0.2756, 0.4162], ["Si", 0.5115, 0.5266, 0.4138], ["Si", 0.7297, 0.7217, 0.4126], ["Si", 0.1228, 0.3682, 0.3667], ["Si", 0.38, 0.1242, 0.3749], ["Si", 0.13, 0.8702, 0.3723], ["Si", 0.3795, 0.6269, 0.3677], ["Si", 0.623, 0.3769, 0.374], ["Si", 0.8751, 0.1234, 0.3754], ["Si", 0.6244, 0.8704, 0.3723], ["Si", 0.8765, 0.6191, 0.372], ["Si", 0.9942, 0.2431, 0.329], ["Si", 0.253, 0.0014, 0.3312], ["Si", 0.9993, 0.7492, 0.3312], ["Si", 0.25, 0.4997, 0.3292], ["Si", 0.5007, 0.2499, 0.3319], ["Si", 0.7505, 0.9995, 0.3321], ["Si", 0.5027, 0.7528, 0.3282], ["Si", 0.7484, 0.4981, 0.3304], ["Si", 0.125, 0.125, 0.2885], ["Si", 0.375, 0.375, 0.2885], ["Si", 0.125, 0.625, 0.2885], ["Si", 0.375, 0.875, 0.2885], ["Si", 0.625, 0.125, 0.2885], ["Si", 0.875, 0.375, 0.2885], ["Si", 0.625, 0.625, 0.2885], ["Si", 0.875, 0.875, 0.2885], ["Si", 0.0, 0.0, 0.2473], ["Si", 0.25, 0.25, 0.2473], ["Si", 0.0, 0.5, 0.2473], ["Si", 0.25, 0.75, 0.2473], ["Si", 0.5, 0.0, 0.2473], ["Si", 0.75, 0.25, 0.2473], ["Si", 0.5, 0.5, 0.2473], ["Si", 0.75, 0.75, 0.2473], ["Si", 0.125, 0.375, 0.206], ["Si", 0.375, 0.125, 0.206], ["Si", 0.125, 0.875, 0.206], ["Si", 0.375, 0.625, 0.206], ["Si", 0.625, 0.375, 0.206], ["Si", 0.875, 0.125, 0.206], ["Si", 0.625, 0.875, 0.206], ["Si", 0.875, 0.625, 0.206], ["Si", 0.0, 0.25, 0.1648], ["Si", 0.25, 0.0, 0.1648], ["Si", 0.0, 0.75, 0.1648], ["Si", 0.25, 0.5, 0.1648], ["Si", 0.5, 0.25, 0.1648], ["Si", 0.75, 0.0, 0.1648], ["Si", 0.5, 0.75, 0.1648], ["Si", 0.75, 0.5, 0.1648], ["Si", 0.125, 0.125, 0.1236], ["Si", 0.375, 0.375, 0.1236], ["Si", 0.125, 0.625, 0.1236], ["Si", 0.375, 0.875, 0.1236], ["Si", 0.625, 0.125, 0.1236], ["Si", 0.875, 0.375, 0.1236], ["Si", 0.625, 0.625, 0.1236], ["Si", 0.875, 0.875, 0.1236], ["Si", 0.9986, 0.0055, 0.0837], ["Si", 0.2448, 0.2529, 0.0816], ["Si", 0.9993, 0.5055, 0.0824], ["Si", 0.2506, 0.7464, 0.0811], ["Si", 0.4991, 0.0028, 0.0815], ["Si", 0.744, 0.254, 0.081], ["Si", 0.4986, 0.504, 0.0802], ["Si", 0.7486, 0.7507, 0.0815], ["Si", 0.1207, 0.3827, 0.0404], ["Si", 0.3679, 0.1257, 0.0404], ["Si", 0.1213, 0.879, 0.0441], ["Si", 0.3762, 0.6272, 0.0358], ["Si", 0.6228, 0.3821, 0.037], ["Si", 0.8771, 0.1308, 0.0421], ["Si", 0.6278, 0.8802, 0.0402], ["Si", 0.8809, 0.633, 0.0399], ["Si", 0.9768, 0.2761, 0.9995], ["Si", 0.2583, 0.9783, 0.0005], ["Si", 0.9814, 0.7884, 0.9988], ["Si", 0.2585, 0.4839, 0.9956], ["Si", 0.4667, 0.2725, 0.0], ["Si", 0.7714, 0.9929, 0.0003], ["Si", 0.4827, 0.783, 0.9972], ["Si", 0.7757, 0.4936, 0.9983], ["Zr", 0.2452, 0.4997, 0.4701], ["Zr", 0.8608, 0.3004, 0.6153], ["Zn", 0.6352, 0.1144, 0.769], ["O", 0.3481, 0.3619, 0.9874], ["O", 0.1988, 0.5502, 0.7323], ["O", 0.6636, 0.4619, 0.711], ["O", 0.4761, 0.428, 0.5664], ["O", 0.7722, 0.178, 0.6674], ["O", 0.4858, 0.1642, 0.7039], ["O", 0.0421, 0.2132, 0.7664], ["O", 0.5837, 0.6849, 0.874], ["O", 0.984, 0.0839, 0.7024], ["O", 0.2603, 0.924, 0.6058], ["Zn", 0.7142, 0.1717, 0.5091], ["Zn", 0.3951, 0.1818, 0.6535], ["Zn", 0.0679, 0.5561, 0.6253], ["Zr", 0.3461, 0.1839, 0.747], ["O", 0.1899, 0.656, 0.5947], ["O", 0.0792, 0.1625, 0.5444], ["O", 0.023, 0.2324, 0.9555], ["Zr", 0.8101, 0.8311, 0.7588], ["O", 0.3691, 0.8826, 0.7608], ["Zr", 0.3061, 0.4892, 0.585], ["O", 0.4975, 0.4836, 0.9359], ["Zr", 0.1667, 0.1791, 0.8443], ["O", 0.4264, 0.6152, 0.7083], ["O", 0.6013, 0.9951, 0.894], ["O", 0.5352, 0.9007, 0.6375], ["Zr", 0.4577, 0.337, 0.8215], ["O", 0.0281, 0.8893, 0.6414], ["O", 0.7686, 0.2634, 0.9035], ["O", 0.2252, 0.3096, 0.7147], ["O", 0.5107, 0.2676, 0.8757], ["O", 0.5783, 0.4662, 0.8066], ["Zn", 0.9779, 0.5269, 0.6949], ["Zr", 0.4031, 0.7959, 0.618], ["Zr", 0.1303, 0.402, 0.7672], ["O", 0.137, 0.126, 0.4251], ["O", 0.0107, 0.9651, 0.4597], ["O", 0.6227, 0.6225, 0.4255], ["O", 0.3117, 0.8072, 0.6738], ["Zr", 0.1934, 0.9509, 0.6677], ["O", 0.2174, 0.5149, 0.9496], ["O", 0.8749, 0.8897, 0.9854], ["O", 0.7318, 0.2357, 0.7424], ["O", 0.2908, 0.0318, 0.5224], ["Zr", 0.9413, 0.3156, 0.9065], ["O", 0.2726, 0.2916, 0.5751], ["O", 0.2141, 0.4808, 0.5296], ["O", 0.2681, 0.2941, 0.7992], ["O", 0.1911, 0.9948, 0.9571], ["Zn", 0.4582, 0.9907, 0.5094], ["Zr", 0.2439, 0.1078, 0.5766], ["O", 0.1029, 0.5007, 0.8156], ["O", 0.0431, 0.9207, 0.5497], ["O", 0.8803, 0.3745, 0.4242], ["O", 0.3675, 0.8718, 0.425], ["O", 0.0693, 0.5039, 0.4499], ["O", 0.4361, 0.3827, 0.7433], ["O", 0.2551, 0.2428, 0.8886], ["O", 0.0035, 0.2347, 0.857], ["O", 0.1196, 0.8485, 0.7192], ["Zr", 0.0466, 0.668, 0.8244], ["O", 0.2306, 0.0587, 0.7937], ["O", 0.7767, 0.9799, 0.6031], ["O", 0.2413, 0.0604, 0.7151], ["O", 0.8035, 0.0165, 0.5167], ["O", 0.9609, 0.1313, 0.6192], ["O", 0.5333, 0.7628, 0.9516], ["Zr", 0.3377, 0.4573, 0.6952], ["Zr", 0.9187, 0.0591, 0.5621], ["Zr", 0.6255, 0.3006, 0.6891], ["O", 0.16, 0.9898, 0.8632], ["O", 0.0715, 0.7353, 0.8804], ["Zr", 0.51, 0.8413, 0.8923], ["O", 0.9379, 0.9532, 0.7801], ["Zr", 0.5607, 0.5547, 0.7521], ["O", 0.256, 0.32, 0.4516], ["O", 0.185, 0.7654, 0.7976], ["O", 0.9682, 0.3391, 0.6705], ["O", 0.971, 0.4873, 0.9], ["O", 0.9935, 0.4185, 0.5922], ["O", 0.5372, 0.0032, 0.4593], ["O", 0.4607, 0.3621, 0.657], ["O", 0.2409, 0.6823, 0.4526], ["O", 0.4381, 0.6124, 0.6136], ["O", 0.9606, 0.4272, 0.742], ["Zn", 0.6153, 0.6026, 0.9261], ["O", 0.371, 0.8825, 0.9909], ["O", 0.7483, 0.5745, 0.9598], ["Zn", 0.0997, 0.3407, 0.5521], ["Zr", 0.5885, 0.9977, 0.5889], ["O", 0.0616, 0.7543, 0.9584], ["Zn", 0.5374, 0.8364, 0.779], ["Zn", 0.0718, 0.598, 0.9263], ["O", 0.8719, 0.3806, 0.9865], ["Zr", 0.8681, 0.0083, 0.6579], ["O", 0.7947, 0.7721, 0.4522], ["Zn", 0.1358, 0.2835, 0.6593], ["Zn", 0.1309, 0.9959, 0.5016], ["Zr", 0.9069, 0.2509, 0.7238], ["Zn", 0.8453, 0.9095, 0.4766], ["O", 0.4277, 0.4985, 0.4528], ["O", 0.4148, 0.6533, 0.7847], ["O", 0.6989, 0.3814, 0.6317], ["O", 0.7106, 0.2335, 0.4574], ["Zr", 0.6288, 0.1603, 0.9161], ["O", 0.3736, 0.4634, 0.8593], ["O", 0.2178, 0.1366, 0.6409], ["Zr", 0.3857, 0.3725, 0.9135], ["O", 0.7097, 0.0731, 0.9653], ["O", 0.6573, 0.7112, 0.7582], ["O", 0.4896, 0.875, 0.5606], ["Zr", 0.158, 0.8759, 0.911], ["Zn", 0.5599, 0.4763, 0.6164], ["Zr", 0.0795, 0.0203, 0.7535], ["O", 0.9033, 0.7044, 0.792], ["O", 0.6756, 0.9509, 0.7718], ["Zn", 0.1155, 0.8118, 0.5866], ["O", 0.4422, 0.1224, 0.6011], ["O", 0.4834, 0.1708, 0.7904], ["Zr", 0.2939, 0.8986, 0.821], ["O", 0.2211, 0.4465, 0.6414], ["O", 0.4936, 0.2249, 0.9541], ["O", 0.8159, 0.2263, 0.5613], ["O", 0.471, 0.8831, 0.8328], ["O", 0.5665, 0.1248, 0.5374], ["Zn", 0.9928, 0.7518, 0.6822], ["Zr", 0.2944, 0.7301, 0.7382], ["Zn", 0.4808, 0.26, 0.5602], ["O", 0.3193, 0.8272, 0.8902], ["O", 0.846, 0.8582, 0.6984], ["Zn", 0.4738, 0.6003, 0.8384]]}, "structure_after_r2scan": {"lattice_angstrom": [[10.88, 0.0, 0.0], [0.0, 10.88, 0.0], [0.0, 0.0, 33.001]], "sites_fractional": [["Si", 0.028, 0.0188, 0.4154], ["Si", 0.2252, 0.2363, 0.4121], ["Si", 0.9859, 0.469, 0.4113], ["Si", 0.2728, 0.7552, 0.4135], ["Si", 0.4785, 0.9671, 0.4165], ["Si", 0.7707, 0.2693, 0.4173], ["Si", 0.5091, 0.5251, 0.4146], ["Si", 0.7287, 0.7193, 0.4129], ["Si", 0.1215, 0.3677, 0.3666], ["Si", 0.3773, 0.1224, 0.3749], ["Si", 0.1255, 0.8685, 0.3737], ["Si", 0.3767, 0.6241, 0.3679], ["Si", 0.6215, 0.3733, 0.3752], ["Si", 0.8735, 0.1212, 0.3746], ["Si", 0.6242, 0.87, 0.3723], ["Si", 0.8756, 0.6175, 0.3716], ["Si", 0.9932, 0.2423, 0.3294], ["Si", 0.25, 0.9987, 0.3322], ["Si", 0.9983, 0.7482, 0.3314], ["Si", 0.2486, 0.4982, 0.3292], ["Si", 0.4993, 0.2486, 0.3323], ["Si", 0.7491, 0.9982, 0.3318], ["Si", 0.5012, 0.7512, 0.3292], ["Si", 0.7463, 0.4955, 0.3314], ["Si", 0.125, 0.125, 0.2885], ["Si", 0.375, 0.375, 0.2885], ["Si", 0.125, 0.625, 0.2885], ["Si", 0.375, 0.875, 0.2885], ["Si", 0.625, 0.125, 0.2885], ["Si", 0.875, 0.375, 0.2885], ["Si", 0.625, 0.625, 0.2885], ["Si", 0.875, 0.875, 0.2885], ["Si", 0.0, 0.0, 0.2473], ["Si", 0.25, 0.25, 0.2473], ["Si", 0.0, 0.5, 0.2473], ["Si", 0.25, 0.75, 0.2473], ["Si", 0.5, 0.0, 0.2473], ["Si", 0.75, 0.25, 0.2473], ["Si", 0.5, 0.5, 0.2473], ["Si", 0.75, 0.75, 0.2473], ["Si", 0.125, 0.375, 0.206], ["Si", 0.375, 0.125, 0.206], ["Si", 0.125, 0.875, 0.206], ["Si", 0.375, 0.625, 0.206], ["Si", 0.625, 0.375, 0.206], ["Si", 0.875, 0.125, 0.206], ["Si", 0.625, 0.875, 0.206], ["Si", 0.875, 0.625, 0.206], ["Si", 0.0, 0.25, 0.1648], ["Si", 0.25, 0.0, 0.1648], ["Si", 0.0, 0.75, 0.1648], ["Si", 0.25, 0.5, 0.1648], ["Si", 0.5, 0.25, 0.1648], ["Si", 0.75, 0.0, 0.1648], ["Si", 0.5, 0.75, 0.1648], ["Si", 0.75, 0.5, 0.1648], ["Si", 0.125, 0.125, 0.1236], ["Si", 0.375, 0.375, 0.1236], ["Si", 0.125, 0.625, 0.1236], ["Si", 0.375, 0.875, 0.1236], ["Si", 0.625, 0.125, 0.1236], ["Si", 0.875, 0.375, 0.1236], ["Si", 0.625, 0.625, 0.1236], ["Si", 0.875, 0.875, 0.1236], ["Si", 0.9987, 0.006, 0.0837], ["Si", 0.246, 0.2523, 0.0825], ["Si", 0.9987, 0.5054, 0.0827], ["Si", 0.2515, 0.7453, 0.0816], ["Si", 0.5006, 0.0009, 0.0825], ["Si", 0.7473, 0.2528, 0.0808], ["Si", 0.4998, 0.5027, 0.0801], ["Si", 0.7488, 0.7505, 0.0818], ["Si", 0.1215, 0.3811, 0.0415], ["Si", 0.3701, 0.1243, 0.0423], ["Si", 0.1226, 0.8779, 0.0453], ["Si", 0.3772, 0.6274, 0.0358], ["Si", 0.6264, 0.3815, 0.0371], ["Si", 0.8814, 0.1321, 0.0406], ["Si", 0.6281, 0.8798, 0.0405], ["Si", 0.8799, 0.6322, 0.0401], ["Si", 0.983, 0.2799, 0.9983], ["Si", 0.2606, 0.9795, 0.0033], ["Si", 0.9828, 0.7867, 0.0007], ["Si", 0.261, 0.4793, 0.9979], ["Si", 0.4716, 0.268, 0.0025], ["Si", 0.774, 0.9903, 0.0016], ["Si", 0.4826, 0.7844, 0.9979], ["Si", 0.7777, 0.4938, 0.9977], ["Zr", 0.2422, 0.4953, 0.4713], ["Zr", 0.8495, 0.2808, 0.6184], ["Zn", 0.6299, 0.0993, 0.7739], ["O", 0.3524, 0.3581, 0.9895], ["O", 0.1918, 0.5296, 0.7309], ["O", 0.6641, 0.4516, 0.7134], ["O", 0.4655, 0.4136, 0.5665], ["O", 0.7662, 0.1635, 0.672], ["O", 0.4778, 0.1423, 0.7037], ["O", 0.034, 0.1954, 0.768], ["O", 0.5757, 0.6788, 0.8745], ["O", 0.9753, 0.0669, 0.7044], ["O", 0.2467, 0.9054, 0.6058], ["Zn", 0.7058, 0.1545, 0.5105], ["Zn", 0.3912, 0.1631, 0.6532], ["Zn", 0.0579, 0.5342, 0.6261], ["Zr", 0.3428, 0.1655, 0.7467], ["O", 0.1751, 0.6386, 0.5962], ["O", 0.068, 0.1398, 0.5474], ["O", 0.0343, 0.2515, 0.9531], ["Zr", 0.8032, 0.8112, 0.7648], ["O", 0.3565, 0.8613, 0.7638], ["Zr", 0.2958, 0.4736, 0.5857], ["O", 0.4989, 0.4825, 0.9375], ["Zr", 0.166, 0.1675, 0.8429], ["O", 0.4185, 0.5986, 0.7102], ["O", 0.6023, 0.9981, 0.8917], ["O", 0.526, 0.8859, 0.6354], ["Zr", 0.4395, 0.3121, 0.8292], ["O", 0.0144, 0.8711, 0.6432], ["O", 0.7807, 0.2625, 0.9044], ["O", 0.2229, 0.292, 0.7145], ["O", 0.5267, 0.2718, 0.8806], ["O", 0.554, 0.4425, 0.8079], ["Zn", 0.9608, 0.5042, 0.6943], ["Zr", 0.3926, 0.7805, 0.6185], ["Zr", 0.1222, 0.3857, 0.7658], ["O", 0.1303, 0.1253, 0.4247], ["O", 0.9952, 0.9716, 0.4614], ["O", 0.6196, 0.6222, 0.4251], ["O", 0.3043, 0.7927, 0.674], ["Zr", 0.1834, 0.9319, 0.6692], ["O", 0.2187, 0.503, 0.9509], ["O", 0.8762, 0.8861, 0.9865], ["O", 0.7204, 0.2217, 0.7459], ["O", 0.279, 0.0165, 0.5231], ["Zr", 0.9423, 0.3374, 0.9066], ["O", 0.2624, 0.2757, 0.5758], ["O", 0.2075, 0.4678, 0.53], ["O", 0.2626, 0.2799, 0.7963], ["O", 0.1891, 0.0053, 0.961], ["Zn", 0.4458, 0.9757, 0.5091], ["Zr", 0.2389, 0.0901, 0.5783], ["O", 0.105, 0.4859, 0.8135], ["O", 0.0232, 0.8985, 0.549], ["O", 0.878, 0.3728, 0.4241], ["O", 0.3677, 0.8671, 0.4238], ["O", 0.0672, 0.5028, 0.4501], ["O", 0.4454, 0.3607, 0.7358], ["O", 0.2954, 0.2243, 0.8765], ["O", 0.0181, 0.2506, 0.8618], ["O", 0.1089, 0.8311, 0.7201], ["Zr", 0.0329, 0.636, 0.8345], ["O", 0.2199, 0.0383, 0.7954], ["O", 0.7657, 0.9599, 0.6074], ["O", 0.2337, 0.0411, 0.7165], ["O", 0.775, 0.9889, 0.524], ["O", 0.948, 0.1107, 0.6221], ["O", 0.5357, 0.7633, 0.9523], ["Zr", 0.3313, 0.4425, 0.694], ["Zr", 0.9036, 0.0366, 0.5665], ["Zr", 0.6114, 0.2922, 0.6936], ["O", 0.1472, 0.9875, 0.8661], ["O", 0.1022, 0.7337, 0.882], ["Zr", 0.511, 0.842, 0.8924], ["O", 0.9304, 0.938, 0.7824], ["Zr", 0.5503, 0.5361, 0.7545], ["O", 0.2533, 0.3168, 0.4517], ["O", 0.1722, 0.7441, 0.8008], ["O", 0.9613, 0.3213, 0.672], ["O", 0.9814, 0.5138, 0.8893], ["O", 0.982, 0.3973, 0.5936], ["O", 0.5319, 0.9987, 0.4601], ["O", 0.4517, 0.3434, 0.6553], ["O", 0.2403, 0.6798, 0.4538], ["O", 0.4259, 0.5959, 0.6143], ["O", 0.9486, 0.4092, 0.743], ["Zn", 0.6146, 0.6045, 0.9268], ["O", 0.3702, 0.8826, 0.9908], ["O", 0.7536, 0.566, 0.9568], ["Zn", 0.0896, 0.3195, 0.5542], ["Zr", 0.5825, 0.9789, 0.5861], ["O", 0.0622, 0.7532, 0.9598], ["Zn", 0.5275, 0.8241, 0.7806], ["Zn", 0.0888, 0.6019, 0.9261], ["O", 0.8774, 0.3838, 0.9855], ["Zr", 0.8553, 0.9892, 0.6624], ["O", 0.7981, 0.7678, 0.4517], ["Zn", 0.1286, 0.2636, 0.6617], ["Zn", 0.1137, 0.9916, 0.505], ["Zr", 0.8947, 0.233, 0.7262], ["Zn", 0.8377, 0.8997, 0.4817], ["O", 0.4261, 0.4954, 0.4534], ["O", 0.4004, 0.628, 0.7866], ["O", 0.6897, 0.364, 0.6345], ["O", 0.7246, 0.2168, 0.4589], ["Zr", 0.6369, 0.1581, 0.9172], ["O", 0.3644, 0.4554, 0.8644], ["O", 0.2104, 0.1179, 0.642], ["Zr", 0.3885, 0.3684, 0.9187], ["O", 0.7139, 0.0666, 0.9651], ["O", 0.646, 0.6938, 0.7629], ["O", 0.4802, 0.859, 0.5583], ["Zr", 0.1582, 0.8832, 0.9157], ["Zn", 0.5515, 0.4565, 0.6163], ["Zr", 0.0722, 0.0008, 0.755], ["O", 0.8948, 0.6906, 0.8013], ["O", 0.6699, 0.9348, 0.7766], ["Zn", 0.1009, 0.795, 0.5872], ["O", 0.4318, 0.1023, 0.6002], ["O", 0.4743, 0.1572, 0.7923], ["Zr", 0.2751, 0.8767, 0.8251], ["O", 0.2112, 0.428, 0.6414], ["O", 0.4992, 0.2203, 0.9564], ["O", 0.8063, 0.2046, 0.5637], ["O", 0.4564, 0.8637, 0.8337], ["O", 0.5542, 0.1126, 0.5372], ["Zn", 0.9815, 0.7348, 0.6846], ["Zr", 0.2845, 0.7075, 0.7426], ["Zn", 0.4674, 0.2456, 0.5599], ["O", 0.323, 0.8443, 0.8961], ["O", 0.8372, 0.839, 0.7033], ["Zn", 0.4665, 0.5846, 0.8409]]}, "definitions": "The barrier for holes is the channel's valence edge less the insulator's, and that for electrons is the insulator's conduction edge less the channel's. By our own rule, the glass's valence edge passes over one filled level for every 20 anions, which in oxides usually puts it 0.2 to 0.7 eV under the highest, and with nitrogen can put it further. Its conduction edge passes over up to as many empty levels that are spread over fewer than ten atoms.", "run_times": ["r²SCAN and HSE06 on the channel's crystal in our DFT code (8 atoms): 26 s on 16 vCPUs (Intel Xeon).", "melt, quench and vibrations of the glass with PET-MAD, 6 runs (109 atoms): 2,096 to 2,521 s each on 4 vCPUs (AMD EPYC).", "r²SCAN relaxation of the glass in our DFT code, 6 runs (109 atoms): 171 to 1,187 s each on 16 vCPUs (AMD EPYC, Intel Xeon).", "levels of the glass in our DFT code, once with HSE06 and twice with dielectric-dependent PBE0, 6 runs (109 atoms): 314 to 492 s each on 16 vCPUs (AMD EPYC, Intel Xeon).", "melt and quench of the insulator on the channel with PET-MAD, 10 runs (221 atoms): 831 to 1,867 s each on 16 vCPUs (AMD EPYC, Intel Xeon).", "r²SCAN relaxation of the stack in our DFT code, 10 runs (221 atoms): 110 to 210 s each on 16 vCPUs (AMD EPYC, Intel Xeon)."]}